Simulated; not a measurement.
{"formula": "C8H4B2S6", "space_group": "P2_1/c", "property": "relaxed structure and formation energy", "method": {"name": "r²SCAN+rVV10", "program": "dft", "known_error": "On molecular and organic crystals with hydrogen in our tests, none with a Hubbard U, it put 14 formation energies 0.1 eV per atom below their measured enthalpies, and made volumes 5% too small, on average. Its competing phases and elements may have used any of our builds. Put on one zero, their energies agreed within 0.13 meV per atom in nine of ten, but about one magnetic run in fifty ended in another state."}, "notes": ["A learned potential took the relaxation's first steps, and DFT finished it. No distortion of lower symmetry was looked for, except any that an order of spins or orbitals brings, so the crystal may be unstable against one.", "The hull is built from a list of measured and predicted phases of these elements, in the same method. Most of those were relaxed by a learned potential and then loosely by DFT, which in a few left the potential's cell as it was.", "The formation energy leaves out zero-point energy, which matters with so much hydrogen.", "The cohesive energy is relative to free atoms, and not to free molecules.", "An organic compound can lie far above the hull and still keep, since its bonds change only over high barriers.", "The groups are judged by their atoms' distances, and leave out bonds to metals.", "A label such as C1 counts that element's sites, in the structure's order.", "Our list of phases has no other structure of this formula, so none was compared.", "In a crystal of molecules, the gap in r²SCAN+rVV10 was typically 35 to 45% narrower than by G₀W₀ in our tests."], "structure": {"cell": {"a": 13.534, "b": 7.454, "c": 5.833, "beta": 89.55}, "sites": [["C", "4e", 0.148, 0.0644, 0.469], ["C", "4e", 0.1948, 0.5831, 0.5994], ["C", "4e", 0.2478, 0.0386, 0.4462], ["C", "4e", 0.2748, 0.5454, 0.7342], ["H", "4e", 0.1077, 0.1255, 0.609], ["H", "4e", 0.1928, 0.6459, 0.4325], ["B", "4e", 0.441, 0.001, 0.4596], ["S", "4e", 0.0878, 0.516, 0.733], ["S", "4e", 0.3425, 0.089, 0.6357], ["S", "4e", 0.4004, 0.5837, 0.6874]], "relaxed_in": "r²SCAN+rVV10", "before_relaxation": {"source": "a measured one from the Crystallography Open Database", "space_group": "P2_1/c", "cell": {"a": 13.549, "b": 7.525, "c": 5.891, "beta": 90.04}, "sites": [["C", "4e", 0.1481, 0.065, 0.466], ["C", "4e", 0.195, 0.5837, 0.6018], ["C", "4e", 0.2475, 0.0389, 0.4425], ["C", "4e", 0.2746, 0.5453, 0.7345], ["H", "4e", 0.1172, 0.1193, 0.593], ["H", "4e", 0.1983, 0.6403, 0.4578], ["B", "4e", 0.4409, 0.0006, 0.4593], ["S", "4e", 0.0877, 0.5154, 0.7313], ["S", "4e", 0.3429, 0.0906, 0.6327], ["S", "4e", 0.4003, 0.5845, 0.6893]]}}, "values": {"formation_energy_eV_per_atom": 0.035, "energy_above_hull_meV_per_atom": 234, "cohesive_energy_eV_per_atom": 5.07, "band_gap_eV": 2.43, "gap_is_direct": false, "least_direct_gap_eV": 2.45, "density_g_per_cm3": 1.77, "volume_Å3_per_atom": 14.71, "magnetic_order": "none", "covalent_groups_of_non_metals_per_formula_unit": {"C8H4B2S6": 1}, "dimensions_of_bonding": 0, "is_polar": false, "nearest_neighbours_Å": {"C–H": 1.08, "C–C": 1.37, "B–B": 1.67, "C–S": 1.71}, "neighbours": {"C1 and C2": "1 H at 1.08 Å, 1 C at 1.37 Å and 1 S at 1.71 Å (C–C–S 110°)", "C3 and C4": "2 C at 1.37 to 1.43 Å (113° apart) and 1 S at 1.74 Å", "H1 and H2": "1 C at 1.08 Å", "B": "1 B at 1.67 Å and 2 S at 1.80 Å", "S1": "2 C at 1.71 Å (94° apart)", "S2 and S3": "1 C at 1.74 Å and 1 B at 1.80 Å (C–S–B 96°)"}, "lowest_mixture_of_other_formulas": [{"formula": "C", "share_of_atoms": 0.35}, {"formula": "BS2", "space_group": "P2_1/c", "share_of_atoms": 0.3, "formation_energy_eV_per_atom": -0.449}, {"formula": "CH4", "space_group": "I-43m", "share_of_atoms": 0.25, "formation_energy_eV_per_atom": -0.258, "structure_is_from": "the Materials Project"}, {"formula": "S", "share_of_atoms": 0.1}], "energy_above_that_mixture_meV_per_atom": 234}, "measured": ["Measured at an unlisted temperature: a = 13.549 Å, b = 7.525 Å, c = 5.891 Å and β = 90.04° (Norman et al., Acta Crystallographica C, 2000; COD 2010783). The relaxed volume is 2.0% smaller. In the measured cell, the relaxed fractional coordinates put every atom but H within 0.03 Å of its measured place, and every H within 0.18 Å. A measured place of H is often rough, above all where it was found with X-rays, which hardly see H and put it too near the atom that it is bonded to.", "Measured: volume 15.02 Å³/atom (173 K, diffraction)."], "notes_on_the_results": {"notes": ["The strongest bonds, judged by their lengths, form separate C₈H₄B₂S₆ groups, and the shortest contact between those is C–H at 2.80 Å. Between atoms other than H it is B–S at 3.43 Å.", "The formation energy is relative to graphite, H₂ molecules, α-rhombohedral B and orthorhombic S₈.", "No moments survive from a start with parallel spins.", "The band gap is indirect, from Γ to the zone-boundary point k = (0.5, 0, 0). At their nearest, the two edges' k-points lie 0.23 Å⁻¹ apart. The least direct gap lies at the zone-boundary point k = (0.5, 0, 0). Here k is in the reciprocal axes of the conventional cell."]}, "run_times": {"relaxation_and_ground_state": ["The learned potential PET-MAD, first guess at the structure, which DFT may not use (40 atoms): 19 s on 4 vCPUs (AMD EPYC).", "r²SCAN+rVV10 single point (40 atoms, 18 k-points, spin-polarised): 17 s on 16 vCPUs (Intel Xeon).", "r²SCAN+rVV10 relaxation, 2 runs (40 atoms): 27 s (72 k-points, 2 steps) and 41 s (18 k-points, 11 steps) on 16 vCPUs (Intel Xeon).", "r²SCAN+rVV10 single point with band energies, 2 runs (40 atoms, 18 k-points): 13 s (bands at 21 k-points) and 20 s (bands at 56 k-points) on 16 vCPUs (Intel Xeon).", "Together these used 33 vCPU-minutes."]}}